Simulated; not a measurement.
{"formula": "Sc3MgAg", "space_group": "Cmcm", "property": "relaxed structure and formation energy", "method": {"name": "r²SCAN", "program": "dft", "known_error": "On alloys and other crystals with few anions or none in our tests, it missed measured formation enthalpies by 0.05 eV per atom and volumes by 1.5% on average. Its competing phases and elements may have used any of our builds. Put on one zero, their energies agreed within 0.13 meV per atom in nine of ten, but about one magnetic run in fifty ended in another state."}, "notes": ["A learned potential took the relaxation's first steps, and DFT finished it. No distortion of lower symmetry was looked for, except any that an order of spins or orbitals brings, so the crystal may be unstable against one.", "The hull is built from a list of measured and predicted phases of these elements, in the same method. Most of those were relaxed by a learned potential and then loosely by DFT, which in a few left the potential's cell as it was.", "In our tests the cohesive energies of 22 transition metals missed by 0.4 eV per atom on average, and a compound carries its elements' errors in proportion.", "The states at the Fermi level are averaged over about 0.1 eV.", "A label such as Sc1 counts that element's sites, in the structure's order.", "The formation energy is relative to hcp Sc (ferromagnetic in r²SCAN, unlike the real metal; the moments lower that metal by about 40 meV per Sc atom), hcp Mg and fcc Ag.", "Our list of phases has no other structure of this formula, so none was compared.", "r²SCAN can give a metal moments that are too large, or that the real one lacks, and can choose the wrong order."], "caution": "Some of these results are doubtful; see the notes after them.", "structure": {"cell": {"a": 4.854, "b": 18.867, "c": 4.829}, "sites": [["Sc", "4c", 0, 0.0553, 0.25], ["Sc", "4c", 0, 0.2499, 0.25], ["Sc", "4c", 0, 0.4415, 0.25], ["Mg", "4c", 0, 0.8478, 0.25], ["Ag", "4c", 0, 0.6575, 0.25]], "relaxed_in": "r²SCAN", "before_relaxation": {"source": "a calculated one from the Alexandria database", "space_group": "Cmcm", "cell": {"a": 4.721, "b": 20.018, "c": 4.702}, "sites": [["Sc", "4c", 0, 0.0539, 0.25], ["Sc", "4c", 0, 0.2498, 0.25], ["Sc", "4c", 0, 0.4419, 0.25], ["Mg", "4c", 0, 0.8474, 0.25], ["Ag", "4c", 0, 0.6589, 0.25]]}}, "values": {"formation_energy_eV_per_atom": -0.087, "energy_above_hull_meV_per_atom": 46, "cohesive_energy_eV_per_atom": 3.42, "band_gap_eV": 0.0, "states_at_fermi_level_per_eV_per_atom": 0.72, "unenhanced_sommerfeld_coefficient_mJ_per_K2_per_mol_of_atoms": 1.7, "density_g_per_cm3": 4.01, "volume_Å3_per_atom": 22.11, "magnetic_order": "ferromagnetic", "kind_of_order_is_decided_in_this_method": false, "net_moment_μB_per_formula_unit": 1.59, "dimensions_of_bonding": 3, "is_polar": false, "nearest_neighbours_Å": {"Sc–Ag": 2.98, "Sc–Mg": 3.0}, "neighbours": {"Sc1": "2 Mg at 3.03 Å, 2 Ag at 3.10 Å and 9 Sc at 3.19 to 3.67 Å", "Sc2": "4 Ag (2 at 2.98 and 2 at 2.99 Å), 4 Mg (2 at 3.04 and 2 at 3.05 Å) and 6 Sc (4 at 3.42, 1 at 3.61 and 1 at 3.67 Å)", "Sc3": "2 Mg at 3.00 Å, 2 Ag at 3.05 Å and 9 Sc at 3.24 to 3.61 Å", "Mg": "8 Sc at 3.00 to 3.05 Å and 4 Ag at 3.42 Å", "Ag": "8 Sc at 2.98 to 3.10 Å and 4 Mg at 3.42 Å"}, "lowest_mixture_of_other_formulas": [{"formula": "Sc2Ag", "space_group": "Fd-3m", "share_of_atoms": 0.6, "formation_energy_eV_per_atom": -0.195, "structure_is_from": "Alexandria"}, {"formula": "ScMg", "space_group": "Pm-3m", "share_of_atoms": 0.4, "formation_energy_eV_per_atom": -0.039, "structure_is_from": "the Materials Project"}], "energy_above_that_mixture_meV_per_atom": 46}, "notes_on_the_results": {"notes": ["The magnetic order is undecided, since the lowest states are too close to rank with confidence."]}, "run_times": {"relaxation_and_ground_state": ["The learned potential PET-MAD, first guess at the structure, which DFT may not use (10 atoms): 15 s on 4 vCPUs (AMD EPYC).", "r²SCAN single point, 6 runs: from 13 s (10 atoms, 48 k-points, spin-polarised) to 65 s (10 atoms, 224 k-points, spin-polarised, light settings) on 4 vCPUs (AMD EPYC), summing to 2.9 min.", "r²SCAN single point, 15 runs (spin-polarised): from 11 s (10 atoms, 288 k-points, light settings) to 70 s (20 atoms, 144 k-points, light settings) on 16 vCPUs, summing to 9.2 min.", "r²SCAN relaxation, 3 runs (spin-polarised): from 19 s (10 atoms, 160 k-points, 5 steps) to 56 s (20 atoms, 80 k-points, 6 steps) on 16 vCPUs (AMD EPYC), summing to 1.9 min.", "r²SCAN single point, 3 runs (10 atoms, 224 k-points, spin-polarised, light settings): 2.2 to 3.7 min each on 4 vCPUs (AMD EPYC), summing to 8.9 min.", "r²SCAN single point, 4 runs (20 atoms, spin-polarised, light settings): from 59 s (112 k-points) to 1.7 min (108 k-points) on 16 vCPUs (AMD EPYC), summing to 5.1 min.", "r²SCAN single point with band energies (10 atoms, 400 k-points, bands at 200 k-points, spin-polarised): 20 s on 16 vCPUs (AMD EPYC).", "Together these used 5.2 vCPU-hours."]}}